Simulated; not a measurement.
{"formula": "Y6P5F", "space_group": "C2/m", "property": "electric field gradients and quadrupole couplings", "method": {"name": "r²SCAN", "program": "dft", "known_error": "In our tests on 74 crystals, 83 quadrupole couplings of various elements lay typically 10% from the measured ones, and within 25% four times in five, though small ones can be far off."}, "caution": "Some of these results are doubtful; see the notes after them.", "values": {"sites": null}, "structure": {"cell": {"a": 6.865, "b": 11.882, "c": 6.865, "beta": 109.4}, "sites": [["Y", "4i", 0.2437, 0, 0.7559], ["Y", "8j", 0.2446, 0.1707, 0.2461], ["P", "2a", 0, 0, 0], ["P", "4g", 0, 0.3351, 0], ["P", "4h", 0, 0.1669, 0.5], ["F", "2d", 0, 0.5, 0.5]], "relaxed_in": "r²SCAN", "starting_structure": "a calculated one from the Alexandria database"}, "ground_state": {"method": "r²SCAN", "program": "dft", "energy_above_hull_meV_per_atom": 48, "magnetic_order": "none"}, "notes_on_the_results": {"notes": ["The gradients are for atoms at rest. Vzz is the tensor's principal value of largest size, in 10²¹ V/m², and η its asymmetry. A site's number counts its element's sites in the structure's order. None is given as a value, since a gradient at F didn't settle.", "The gradient at F didn't settle, since its Vzz of about −0.12 changes by 0.06 on a coarser mesh of k-points.", "Vzz at other sites: Y1 +9.33, Y2 +9.57, P1 −1.57 (with η = 0.97, so of unsure sign), P2 +1.00, P3 −0.85.", "At another element's site that isn't called unsure, a coarser mesh of k-points may change the gradient by up to a quarter, or by 0.04 × 10²¹ V/m² where it is small."]}, "run_times": {"this_property": ["r²SCAN single point with electric field gradients, 2 runs (12 atoms): 12 s (7×7×7 k-mesh) and 18 s (720 k-points) on 16 vCPUs (AMD EPYC)."]}}